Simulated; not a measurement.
{"formula": "Cs2Al2As2O7", "space_group": "Imm2", "property": "surface energy and band edges", "of": {"face": "(1 1 0)", "terminations": ["half a plane of CsO2, with As at 0.94 Å beneath it as cut", "half a plane of CsO2, with As at 0.94 Å beneath it as cut"]}, "method": {"name": "r²SCAN on a slab, with HSE06 for the band edges that are marked so", "program": "dft", "known_error": "In our tests on ten faces, ionisation energies were on average 0.4 eV off in HSE06 and 0.8 in r²SCAN, and up to 1.1 and 1.7 too low (MgO), and seven faces' affinities 0.3 and 0.4 eV off on average, and up to 0.9 and 1.2; the surface energy is untested."}, "notes": ["The band edges are the crystal's own, and leave out the face's states in the gap, which either side may hold.", "The cut leaves half of one plane on each side, and a face that ends in a whole plane can have very different values.", "The cut breaks 13.7 Cs–O (3.20 to 3.94 Å), 3.9 Al–O (1.77 Å) and 3.9 Cs–As (3.96 Å) bonds per nm², for the two new faces together.", "The slab's two sides end in the same planes, but their atoms may lie differently, so its energy and stress are their means, and any pair of numbers has one for each.", "The slab is bare and stoichiometric. A learned potential (PET-OMat) chose its cut and starting positions, from which r²SCAN relaxed it, with its middle held. A reconstruction may have been missed.", "The remaining notes are on the crystal's structure and ground state.", "The gap in r²SCAN is typically 20 to 30% too narrow, by our tests."], "caution": "Some of these results are doubtful; see the notes after them.", "structure": {"cell": {"a": 5.485, "b": 10.058, "c": 8.894}, "sites": [["Cs", "2a", 0, 0, 0], ["Cs", "2b", 0, 0.5, 0.1463], ["Al", "4d", 0, 0.162, 0.406], ["As", "4d", 0, 0.2984, 0.7269], ["O", "2a", 0, 0, 0.3429], ["O", "4d", 0, 0.1608, 0.6049], ["O", "8e", 0.2433, 0.2464, 0.8437]], "relaxed_in": "r²SCAN", "starting_structure": "a calculated one from the Materials Project", "slab": {"atoms": 130, "thickness_A": 24.1, "surface_cell": {"a": 7.25, "b": 14.5, "gamma": 75.7}}}, "values": {"mean_surface_energy_J_per_m2": 0.91, "ionisation_energy_eV": [5.97, 5.89], "electron_affinity_eV": [1.9, 1.83], "ionisation_energy_hse06_eV": [6.5, 6.42], "electron_affinity_hse06_eV": [1.66, 1.58], "filled_surface_states_above_valence_top_eV": 1.12, "mean_tensile_surface_stress_averaged_over_directions_N_per_m": 0.2, "outer_atoms_move_out_from_slab_middle_A": [{"Cs": 0.05, "O": {"least": -0.17, "greatest": 0.08}}, {"O": {"least": -0.25, "greatest": 0.05}, "Cs": 0.04}]}, "ground_state": {"method": "r²SCAN", "program": "dft", "energy_above_hull_meV_per_atom": 0, "magnetic_order": "none"}, "notes_on_the_results": {"notes": ["Relaxing moves Cs atoms by up to 1.0 Å, so the values are of a face that has rearranged, and may no longer end as it was cut.", "Another cut of this face gives 1.03 J/m²."]}, "run_times": {"this_property": ["The learned potential PET-OMat, first guess at the structure, which DFT may not use (13 atoms): 15 s on 4 vCPUs (AMD EPYC).", "The learned potential PET-OMat, screening and relaxations of candidate slabs, 3 runs (at most 128 atoms): from 2.8 min (1 face) to 19 min (12 faces) on 16 vCPUs (AMD EPYC), summing to 27 min.", "r²SCAN single point, 35 runs: from 13 s (52 atoms, 6 k-points, cell with vacuum) to 9.1 min (130 atoms, 32 k-points, cell with vacuum) on 16 vCPUs (AMD EPYC), summing to 53 min.", "r²SCAN single point, 8 runs: from 10 s (13 atoms, 4×4×4 k-mesh) to 34 s (26 atoms, 40 k-points) on 4 vCPUs (AMD EPYC), summing to 3.3 min.", "r²SCAN relaxation in a fixed cell, 14 runs (cell with vacuum): from 26 s (52 atoms, 6 k-points, 5 steps) to 4.6 min (78 atoms, 20 k-points, 9 steps) on 16 vCPUs (AMD EPYC), summing to 24 min.", "r²SCAN single point with band energies, 6 runs (cell with vacuum): from 55 s (52 atoms, 12 k-points, bands at 22 k-points) to 5.3 min (78 atoms, 48 k-points, bands at 17 k-points) on 16 vCPUs (AMD EPYC), summing to 20 min.", "r²SCAN single point with band energies (13 atoms, 32 k-points, bands at 1 k-point): 10 s on 4 vCPUs (AMD EPYC).", "HSE06 single point with band energies (13 atoms, 32 k-points, bands at 2 k-points): 51 s on 16 vCPUs (Intel Xeon).", "HSE06 single point, 6 runs (cell with vacuum): from 65 s (39 atoms, 6 k-points) to 2.8 min (78 atoms, 4 k-points) on 16 vCPUs (AMD EPYC), summing to 13 min.", "Together these used 37 vCPU-hours.", "These runs were for 9 cuts of its faces together."]}}